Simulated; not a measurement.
{"formula": "Ba4NiO6", "space_group": "R-3c", "property": "Bader charges", "method": {"name": "r²SCAN+U (U = 2.4 eV on Ni), with Bader's analysis of the density", "program": "our DFT code", "known_error": "In our tests on over 100 crystals, our DFT code's and VASP's mean charges of an element differed by 0.01 e in the median, and by about 0.3 e at most, in perchlorates, where our DFT code's match a calculation with all the electrons."}, "notes": ["Sites are numbered by element in the order of the structure's list, and are given only where an element's atoms differ by 0.05 e or more.", "A Bader charge is not an oxidation state: in a salt it's usually smaller, and in an alloy it also counts how the atoms share the space.", "Our own script averages the atoms' charges, and gives any maximum of the density on a bond between two like atoms of a non-metal or metalloid to those atoms.", "The remaining notes are on the crystal's structure and ground state.", "In a compound of low-spin Fe, Co or Ni without moments, the gap in r²SCAN+U can be too wide as well as too narrow."], "values": {"mean_charges_e": {"Ba": 1.52, "Ni": 1.43, "O": -1.25}, "charges_of_unlike_sites_e": {"Ba1": 1.47, "Ba2": 1.53}, "mean_basin_volumes_Å3": {"Ba": 23.6, "Ni": 7.4, "O": 14.0}}, "structure": {"cell": {"a": 10.082, "c": 12.657}, "sites": [["Ba", "6a", 0, 0, 0.25], ["Ba", "18e", 0.3706, 0, 0.25], ["Ni", "6b", 0, 0, 0], ["O", "36f", 0.0187, 0.1688, 0.4105]], "relaxed_in": "r²SCAN+U (U = 2.4 eV on Ni)", "starting_structure": "a guess, made by putting other elements into another crystal's structure, and relaxing or resizing it with learned potentials"}, "ground_state": {"method": "r²SCAN+U", "program": "our DFT code", "energy_above_hull_meV_per_atom": 57, "magnetic_order": "none"}, "run_times": {"this_property": ["Our DFT code, r²SCAN+U single point with Bader charges (22 atoms, 108 k-points): 21 s on 4 vCPUs (AMD EPYC)."]}}